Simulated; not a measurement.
{"formula": "Co3TeO8", "space_group": "P2/c", "property": "magnetic ground state among collinear orders", "method": {"name": "r²SCAN+U+rVV10 (U = 2.3 eV on Co)", "program": "dft", "known_error": "On oxides and halides with a U in our tests, it told rightly whether a magnet has a net moment or is an antiferromagnet in 158 of 184, missed measured ordered moments by 0.3 μB on average, and gave an order to 10 of 11 that really have none. Its competing phases and elements may have used any of our builds. Put on one zero, their energies agreed within 0.13 meV per atom in nine of ten, but about one magnetic run in fifty ended in another state."}, "notes": ["The moments are spins alone, and a site's is that within a sphere whose radius is about 0.4 of its atom's shortest bond.", "A label such as Co1 counts that element's sites, in the structure's order.", "The values with spin–orbit coupling rest on a further run, with no atom moved and the spins started along c. All the others leave it out.", "In our tests on oxides, the gap in r²SCAN with a U missed measured ones by 0.5 eV on average, and was about as often too wide as too narrow."], "caution": "Some of these results are doubtful; see the notes after them.", "structure": {"cell": {"a": 5.515, "b": 5.74, "c": 9.457, "beta": 122.25}, "sites": [["Co", "2a", 0, 0, 0], ["Co", "2c", 0, 0.5, 0], ["Co", "2f", 0.5, 0.2469, 0.25], ["Te", "2f", 0.5, 0.7455, 0.25], ["O", "4g", 0.2301, 0.2437, 0.0154], ["O", "4g", 0.2373, 0.2486, 0.5077], ["O", "4g", 0.2549, 0.0003, 0.7375], ["O", "4g", 0.2578, 0.4949, 0.24]], "relaxed_in": "r²SCAN+U+rVV10 (U = 2.3 eV on Co)", "starting_structure": "a calculated one from the Alexandria database"}, "values": {"magnetic_order": "antiferromagnetic", "kind_of_order_is_decided_in_this_method": true, "net_moment_μB_per_formula_unit": 0.0, "site_moments_μB": {"Co1": [0.86, -0.86], "O1": [0.06, -0.06], "O2": [0.03, -0.03]}, "with_spin_orbit": {"sizes_of_spin_moments_μB": {"Co": {"from": 0.02, "to": 0.86}}}, "without_it_on_the_same_k_points": {"sizes_of_spin_moments_μB": {"Co": {"from": 0.01, "to": 0.86}}}, "list_of_orders": [{"order": "the ground state's order (spins opposed in all of the Co1–Co1 pairs at 4.73 Å, none at 4.99 Å, all at 5.52 Å and none at 5.74 Å)", "energy_meV_per_magnetic_atom": -1.1}, {"order": "parallel spins", "energy_meV_per_magnetic_atom": 0}, {"order": "spins opposed in half of the Co1–Co1 pairs at 4.73 Å, half at 4.99 Å, all at 5.52 Å and none at 5.74 Å", "energy_meV_per_magnetic_atom": 1.4}, {"order": "spins opposed in half of the Co1–Co1 pairs at 4.73 Å, half at 4.99 Å, none at 5.52 Å and none at 5.74 Å", "energy_meV_per_magnetic_atom": 1.7}]}, "ground_state": {"method": "r²SCAN+U+rVV10", "program": "dft", "energy_above_hull_meV_per_atom": 141}, "notes_on_the_results": {"notes": ["By their coarse meshes of k-points, the list's energies can be several meV off.", "The crystal's relaxation began in space group P-1 with 24 atoms in the primitive cell, and ended within 0.03 Å of the higher symmetry of space group P2/c.", "Another structure of this formula, one from the Materials Project in space group P6_3mc, lies 45 meV per atom below the crystal.", "Spins are opposed in all of the Co1–Co1 pairs at 4.73 Å and in none at 4.99 Å. The spins form alternating (1 0 −2) layers, 4.4 Å apart.", "This is the lowest state found from 18 collinear starts. The list's distances and energies, per magnetic atom, are from rougher runs with fewer k-points, on the structure relaxed from parallel spins. With the two compared states relaxed and with the full k-points, this state lies 1.1 meV per magnetic atom below parallel spins. The list leaves out further states, from +2.4 up. The atoms that count as magnetic here are 1/3 of the Co.", "The electrons with a U may settle in several states, and this is the lowest that a search found in this cell. A run that starts from free atoms' orbitals, with high parallel spins, ends instead in a metal with moments of 2.9 μB. That lies 258 meV per atom above the lowest state that a search of the orbitals finds, with both on a starting guess that a learned potential had relaxed and DFT hadn't."]}}